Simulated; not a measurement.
{"title": "Dissociative adsorption, on bare Ru(0001): Ni(CO)₄ dissociates at its bond to CO", "sort": "dissociative adsorption", "process": "Steps of this sort occur in chemical vapour and atomic layer deposition. These molecules and this surface are one of many combinations that were calculated for comparison, and need not be a working process.", "equation": "Ni(CO)₄ → Ni(CO)₃* + CO*", "notation": "A star marks what is bound to the surface. CO is carbonyl.", "surface": "bare Ru(0001)", "molecules": ["Ni(CO)₄, tetracarbonylnickel"], "series": [{"series": "on several surfaces: Ni(CO)₄ dissociates at its bond to CO", "what_changes": "the surface", "here": "bare Ru(0001)"}], "method": {"slab": "The slab was cut from the bulk crystal, with 4 atomic layers. The lowest 2 are held at the bulk's places. The cell has r²SCAN+rVV10's own lattice constants. For this record DFT relaxed all but the 32 held atoms of the slab's 64 (Ru₆₄), in a periodic cell of 10.79 by 10.79 Å at 120° (1.01 nm²) that is 27.5 Å high.", "dft": "Plane-wave PAW DFT in our DFT code, with a cutoff of 540 eV (around which the plane waves fade out), a 3×3 mesh of k-points shifted from Γ by 0.5 and 0.5 of a step, Gaussian smearing of 0.2 eV and a dipole correction. Each gas is one molecule in a box, at the same cutoff. Structures were converged on r²SCAN+rVV10's own forces, to 0.03 eV/Å unless a doubt says otherwise, by our optimiser, in which a learned potential only chooses the next point. Each energy is then a single point with a search for lower electronic states, magnetic ones included. The values in rev-vdW-DF2 and RPBE are such single points on r²SCAN+rVV10's structures, and not those methods' own minima or saddles. RPBE has no dispersion term, so can put a state that dispersion binds, as it does a large adsorbed molecule, far too high.", "search": "Paths were searched with the potential PET-MAD (PET-MAD-S 1.6, learned from r²SCAN without spin), with D3(BJ) added. From 8 choices of reacting atoms it relaxed 193 poses with the bonds half made, tried to climb from 12 of them to saddles, and drove the bonds from 20 other starts, and found 22 paths, repeats included. The choices were of these sorts: over one Ru atom; with the molecule's Ni brought to a Ru atom bonded to nine Ru, and its C to a Ru atom bonded to nine Ru; with only the ligand brought to a Ru atom bonded to nine Ru. A second learned potential made 135 further searches for saddles and relaxed 200 poses of the adsorbed gas. The path that is given began as the second potential's proposal. 7 of the lowest paths were then tried in DFT. The record gives one that runs downhill from the gas if there is one, and otherwise the lowest, preferring those without side reactions. Each saddle has a negative curvature in DFT, and was followed down on both sides. A lower path, or another reaction altogether, may exist. Any barrier between the gas and the path's start wasn't searched for in DFT.", "zero_point_terms": "They are harmonic, from the vibrations of 10 atoms at and around the reacting bonds, with all the others held. Each is for r²SCAN+rVV10's own states, and needn't suit a method whose value is between others.", "warnings": "The optimiser's points go through the program's interface for dynamics, which can warn of a trajectory's energy whenever the search jumps to an unrelated structure. A real change of electronic state at a given structure shows against its single point, and is then listed as a doubt."}, "known_errors": ["This sort of step missed our check against measurements. Against 10 barriers from the gas to the dissociation of H₂, CH₄ and NH₃ on elemental metals, derived from experiments, r²SCAN+rVV10 was off by 0.34 eV on average (55% of their mean size), and too low in 9. Of 24 differences over 0.3 eV between those cases, r²SCAN+rVV10 had the right sign in 24, and was off by 0.26 eV (35%) on average. Most of the references are for a rigid face, where ours relaxes. That of H₂ on Ru is on the way in from the gas, where ours is a later saddle. No precursor was checked.", "In 97 random steps of this kind, searched with one potential, a second search with twice the tries found a path more than 0.1 eV lower, or one with no barrier, in 16, where barriers averaged 0.9 eV. Three slower ones hadn't ended, and neither search can find a mechanism that wasn't among its routes.", "On our structures, mostly of non-metals, VASP's single points repeated 133 of r²SCAN+rVV10's barriers to 0.008 eV on average (1% of their mean size), and 159 reaction energies to 0.012 eV (1%). A finer k-mesh moved such values by under 0.01 eV on average (under 1%), and by 0.17 eV at most.", "Energies are electronic ones, extrapolated to no smearing, with no zero-point, thermal or entropy terms and no spin–orbit coupling. They hold for this slab and coverage, and the slab's size wasn't varied for this case."], "doubts": ["Some of these results are doubtful; see the notes after them."], "reacting_bonds": {"site_and_mechanism": "with only the ligand brought to a Ru atom bonded to nine Ru", "bonds_to_break": ["Ni65–C66"], "pairs_that_the_search_drew_together": ["C66–Ru55"]}, "outcome": "One saddle was found on the path.", "values": [{"quantity": "barrier, with further reactions", "definition": "The energy of the saddle less that of the path's start. It isn't that of the equation as written, since other bonds have changed too (in the path's start, Ru51–Ni65, Ru51–C68, Ru55–Ni65 and Ru56–Ni65 formed, and Ni65–C68 parted).", "eV": {"r²SCAN+rVV10": 0.02, "rev-vdW-DF2": 0.01, "RPBE": 0.0}, "agreement": "The slab's 2 methods with dispersion span 0.01 eV.", "zero_point_term_to_add_eV": {"r²SCAN+rVV10": -0.01}}, {"quantity": "saddle's energy from the gas", "definition": "The energy of the saddle less that of the reactants apart. It's negative where the saddle lies below the gas's level.", "eV": {"r²SCAN+rVV10": -4.22, "rev-vdW-DF2": -3.72, "RPBE": -2.2}, "agreement": "The slab's 2 methods with dispersion agree on the sign, and span 0.50 eV, or 12% of r²SCAN+rVV10's value. RPBE, without dispersion, has the same sign as r²SCAN+rVV10.", "zero_point_term_to_add_eV": {"r²SCAN+rVV10": -0.03}}, {"quantity": "reverse barrier", "definition": "The energy of the saddle less that of the path's end.", "eV": {"r²SCAN+rVV10": 0.02, "rev-vdW-DF2": 0.02, "RPBE": 0.01}, "agreement": "The slab's 2 methods with dispersion span 0.00 eV.", "zero_point_term_to_add_eV": {"r²SCAN+rVV10": -0.01}}, {"quantity": "reaction energy", "definition": "The energy of the path's end less that of the reactants apart. It's negative where the step releases energy. The product is the minimum in which this path ends, and may not be the lowest.", "eV": {"r²SCAN+rVV10": -4.24, "rev-vdW-DF2": -3.74, "RPBE": -2.21}, "agreement": "The slab's 2 methods with dispersion agree on the sign, and span 0.50 eV, or 12% of r²SCAN+rVV10's value. RPBE, without dispersion, has the same sign as r²SCAN+rVV10.", "zero_point_term_to_add_eV": {"r²SCAN+rVV10": -0.02}}, {"quantity": "reaction energy to the lowest product found", "definition": "The same equation's energy, to the lowest product of a separate search over sites and conformers, which a learned potential proposed and DFT relaxed. No path to that product was calculated. This case's series take this value. Its route or site, before it relaxed: over one Ru atom. In it Ni65 is bonded to C72, C66, C70, Ru58, Ru59 and Ru54; C68 is bonded to O69 and Ru51.", "eV": {"r²SCAN+rVV10": -4.58, "rev-vdW-DF2": -4.1, "RPBE": -2.68}, "agreement": "The slab's 2 methods with dispersion agree on the sign, and span 0.48 eV, or 10% of r²SCAN+rVV10's value. RPBE, without dispersion, has the same sign as r²SCAN+rVV10."}], "notes": ["In the potential, 4 of the 22 paths that were found reached the product with no saddle.", "No rate is given, since the barrier or the vibrations that were calculated don't support one."], "states": {"about": "All of these are r²SCAN+rVV10's, unless a key names another method. An atom's number is its place in the cell, and a bonded neighbour is any atom within about 1.3 times the sum of the covalent radii, which at a saddle can be a mere contact. Energies count from the surface before the step, with any arriving gas far away. An imaginary wavenumber is from DFT's curvature along a direction that the optimiser's model gave, so its size is a lower limit. Stiff vibrations are the harmonic ones above 1300 cm⁻¹, of the atoms around the reacting bonds alone. Where a molecule has no bound empty level, its LUMO is a state of its box. A d band's centre is taken from 10 eV below the Fermi level to 5 eV above. The dipole is the whole cell's, and is positive where its positive end is on top.", "in_order": [{"state": "the surface before the step", "is": "a minimum", "bonded_neighbours_Å": {"Ru55": "9 Ru at 2.57 to 2.70"}, "bader_charges_e": {"Ru55": -0.06}, "work_function_eV": 5.15, "d_band_centres_from_the_fermi_level_eV": {"Ru55": -1.65}, "dipole_e_Å": 0.02}, {"state": "the arriving gas", "is": "a molecule of NiC₄O₄", "lengths_Å": {"Ni65–C66": 1.79}, "stiff_vibrations_per_cm": [2095, 2095, 2096, 2170], "bonded_neighbours_Å": {"Ni65": "C72 1.79, C68 1.79, C70 1.79, C66 1.79", "C66": "O67 1.14, Ni65 1.79"}, "bader_charges_e": {"Ni65": 0.61, "C66": 1.03}, "homo_lumo_gap_eV": {"r²SCAN+rVV10": 4.84}}, {"state": "the path's start", "is": "a minimum", "energy_eV": -4.24, "lengths_Å": {"Ni65–C66": 1.96, "C66–Ru55": 1.97}, "stiff_vibrations_per_cm": [1832, 1846, 1921, 2123], "bonded_neighbours_Å": {"Ru55": "C66 1.97, Ni65 2.53, 9 Ru at 2.63 to 2.81", "Ni65": "C70 1.77, C72 1.96, C66 1.96, Ru55 2.53, Ru56 2.55, Ru51 2.67", "C66": "O67 1.17, Ni65 1.96, Ru55 1.97"}, "bader_charges_e": {"Ru55": 0.06, "Ni65": 0.45, "C66": 0.79, "sum over the atoms from the gas": -0.75}, "work_function_eV": 5.64, "dipole_e_Å": -0.27, "other_bonds_since_the_reactants": "Ru51–Ni65, Ru51–C68, Ru55–Ni65, Ru56–Ni65 and Ru56–C72 formed, and Ni65–C68 parted"}, {"state": "the saddle", "is": "a saddle", "energy_eV": -4.22, "lengths_Å": {"Ni65–C66": 2.05, "C66–Ru55": 1.94}, "imaginary_wavenumber_per_cm": 40, "stiff_vibrations_per_cm": [1850, 1857, 1876, 2129], "bonded_neighbours_Å": {"Ru55": "C66 1.94, Ni65 2.58, 9 Ru at 2.65 to 2.80", "Ni65": "C70 1.77, C72 2.03, C66 2.05, C68 2.14, Ru55 2.58, Ru56 2.58, Ru51 2.60", "C66": "O67 1.17, Ru55 1.94, Ni65 2.05"}, "bader_charges_e": {"Ru55": 0.07, "Ni65": 0.46, "C66": 0.8, "sum over the atoms from the gas": -0.72}, "work_function_eV": 5.64, "dipole_e_Å": -0.27, "other_bonds_since_the_reactants": "Ru51–Ni65, Ru51–C68, Ru56–Ni65 and Ru56–C72 formed"}, {"state": "the path's end", "is": "a minimum", "energy_eV": -4.24, "lengths_Å": {"Ni65–C66": 2.57, "C66–Ru55": 1.88}, "stiff_vibrations_per_cm": [1830, 1843, 1923, 2124], "bonded_neighbours_Å": {"Ru55": "C66 1.88, Ni65 2.68, 9 Ru at 2.69 to 2.78", "Ni65": "C70 1.77, C72 1.96, C68 1.96, Ru51 2.54, Ru56 2.54, Ru55 2.68", "C66": "O67 1.16, Ru55 1.88"}, "bader_charges_e": {"Ru55": 0.09, "Ni65": 0.45, "C66": 0.83, "sum over the atoms from the gas": -0.75}, "work_function_eV": 5.64, "dipole_e_Å": -0.27, "other_bonds_since_the_reactants": "Ru51–Ni65, Ru51–C68, Ru55–Ni65, Ru56–Ni65 and Ru56–C72 formed"}]}, "structures": {"about": "Positions in Å of the reacting groups and the atoms that hold them, with the vacuum along +z. The slab is periodic in its plane, so two bonded atoms may be printed a cell apart. The minima and saddles are r²SCAN+rVV10's.", "the path's start": "Ru51 -1.39 5.43 12.46; Ru55 1.39 5.41 12.39; Ru56 -0.01 7.85 12.39; Ni65 0.18 6.32 14.42; C66 1.91 5.41 14.30; O67 2.68 5.15 15.14; C68 -2.07 5.08 14.17; O69 -2.57 4.83 15.19; C70 -0.07 6.16 16.17; O71 -0.23 6.06 17.29; C72 0.12 8.28 14.32; O73 0.19 9.07 15.18", "the saddle": "Ru51 -1.40 5.42 12.43; Ru55 1.39 5.42 12.41; Ru56 0.00 7.84 12.41; Ni65 0.03 6.25 14.44; C66 1.82 5.24 14.30; O67 2.49 4.91 15.20; C68 -1.86 5.25 14.29; O69 -2.49 4.96 15.22; C70 0.02 6.21 16.22; O71 0.03 6.18 17.35; C72 -0.01 8.28 14.31; O73 -0.03 9.03 15.21", "the path's end": "Ru51 -1.40 5.41 12.39; Ru55 1.38 5.43 12.46; Ru56 0.01 7.85 12.40; Ni65 -0.19 6.34 14.43; C66 2.03 5.06 14.19; O67 2.50 4.79 15.21; C68 -1.89 5.37 14.30; O69 -2.65 5.07 15.15; C70 0.03 6.20 16.18; O71 0.17 6.11 17.31; C72 -0.18 8.29 14.31; O73 -0.28 9.09 15.16"}, "notes_on_the_results": {"doubts": ["Off the path, the search met a minimum at -4.24 eV in r²SCAN+rVV10, in which bonds have already changed (Ru51–Ni65, Ru55–Ni65, Ru55–C70 and Ru56–Ni65 formed, and Ni65–C70 parted). So there may be an easier way, and no value counts from it.", "By the path's start, Ru51–Ni65, Ru51–C68, Ru55–Ni65 and Ru56–Ni65 formed, and Ni65–C68 parted too. The equation doesn't show that, and the energies include it.", "The path starts where Ni65–C68 parted already. No path up to there was converged, so a higher saddle may come first."]}, "run_times": ["search for the step's paths with the learned potential PET-MAD and D3(BJ) (73 atoms): 1,823 s on 16 vCPUs (AMD EPYC).", "first guesses at the step's saddles with the learned potential PET-MAD and D3(BJ) (73 atoms): 200 s on 16 vCPUs (AMD EPYC).", "searches for saddles and their ends with a learned potential, and not DFT, 3 runs (73 atoms): 6 to 98 s each on one shared H100.", "turning groups about their bonds, with no energies: 2 s on 4 vCPUs (AMD EPYC).", "relaxations with a learned potential, and not DFT, 2 runs (73 atoms): 27 to 64 s each on one shared H100.", "checks of the proposed structures with the learned potential PET-MAD and D3(BJ), 2 runs (73 atoms): 19 to 123 s each on 8 vCPUs (AMD EPYC).", "r²SCAN+rVV10 relaxation in our DFT code, with the learned potential PET-MAD choosing the steps, 8 runs (64 to 73 atoms): 164 to 815 s each on 16 vCPUs (AMD EPYC, AMD EPYC 9755, Intel Xeon).", "r²SCAN+rVV10 single point in our DFT code, with a search for lower electronic states, 11 runs (64 to 73 atoms): 698 to 3,290 s each on 16 vCPUs (AMD EPYC, AMD EPYC 9755, Intel Xeon, Intel Xeon 6975P-C).", "r²SCAN+rVV10 relaxation of a molecule in our DFT code, with the learned potential PET-MAD choosing the steps (9 atoms): 34 s on 8 vCPUs (AMD EPYC).", "r²SCAN+rVV10 single point of a molecule in our DFT code, with a search for lower electronic states (9 atoms): 33 s on 8 vCPUs (AMD EPYC).", "r²SCAN+rVV10 search for saddles and their ends in our DFT code, with the learned potential PET-MAD choosing the steps (73 atoms): 13,052 s on 16 vCPUs (AMD EPYC).", "search for the lowest product with the learned potential PET-MAD and D3(BJ) (73 atoms): 381 s on 16 vCPUs (AMD EPYC).", "rev-vdW-DF2 single point in our DFT code, with a search for lower electronic states, 3 runs (64 to 73 atoms): 359 to 523 s each on 16 vCPUs (AMD EPYC, Intel Xeon).", "RPBE single point in our DFT code, with a search for lower electronic states, 3 runs (64 to 73 atoms): 312 to 595 s each on 16 vCPUs (AMD EPYC, Intel Xeon).", "rev-vdW-DF2 single point of a molecule in our DFT code, with a search for lower electronic states (9 atoms): 54 s on 8 vCPUs (Intel Xeon).", "RPBE single point of a molecule in our DFT code, with a search for lower electronic states (9 atoms): 12 s on 8 vCPUs (AMD EPYC).", "rev-vdW-DF2 single points on 3 structures in our DFT code, with a search for lower electronic states (73 atoms): 1,804 s on 16 vCPUs (AMD EPYC).", "RPBE single points on 3 structures in our DFT code, with a search for lower electronic states (73 atoms): 1,322 s on 16 vCPUs (Intel Xeon 6975P-C).", "r²SCAN+rVV10 force constants by finite differences in our DFT code, 5 runs (64 to 73 atoms): 266 to 4,850 s each on 16 vCPUs (AMD EPYC, AMD EPYC 9R45, Intel Xeon).", "r²SCAN+rVV10 force constants by finite differences in our DFT code (9 atoms): 457 s on 8 vCPUs (Intel Xeon)."]}